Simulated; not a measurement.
{"formula": "BiNiSe", "space_group": "P3m1", "property": "orbital make-up of the electronic states", "method": {"name": "r²SCAN+rVV10, with Löwdin's projections of the states", "program": "our DFT code", "known_error": "In our tests on 61 crystals, our DFT code and VASP agreed within 0.05 eV on a centre and 1 point on a share nine times in ten, but another choice of orbitals often changes a share by 10 to 60% of itself, and typically moves a centre by 0.1 eV, or by 0.3 for an early metal's d and 0.7 for a metal's p."}, "notes": ["Our DFT code projects the states on free atoms' orbitals, made orthogonal by Löwdin's method, and our own script averages over energy, so counts and shares are approximate.", "A shell's centre is the mean energy of the middle 80% of its filled states, over all its element's atoms, and its marks are the means around their 10% and 90% points. Its count includes its share of the bonds, so a formally empty shell has one too.", "Energies are from the Fermi level, and states are counted down to −12 eV, or −17 for Bi 6s, Bi 6p and Se 4p. A shell may have gaps between its marks, so its centre is a mean and needn't be a level. Weight in a distant band can pull a mark far out, and the centre too.", "Densities of states are of both spins, and are converged to about 5%, except beside narrow peaks and in dips. Those at the Fermi level are averaged over about 0.1 eV, so beside a steep edge they take in its tail.", "The rest of the states lies in shells that aren't named, such as most elements' outer s, or in no orbital, as between the atoms. Most metals' empty p shells aren't projected on, so their neighbours' counts and shares take in part of that weight.", "These states are calculated without spin–orbit coupling, which would split Bi 6p and Se 4p."], "structure": {"cell": {"a": 3.758, "c": 5.088}, "sites": [["Bi", "1a", 0, 0, 0], ["Ni", "1b", "1/3", "2/3", 0.2969], ["Se", "1c", "2/3", "1/3", 0.4909]], "relaxed_in": "r²SCAN+rVV10", "starting_structure": "a calculated one from the Alexandria database"}, "values": {"filled_shells": {"Bi 6s": {"electrons_per_atom": 1.9, "centre_eV": -10.92, "lower_mark_eV": -12.2, "upper_mark_eV": -6.3}, "Bi 6p": {"electrons_per_atom": 3.0, "centre_eV": -3.09, "lower_mark_eV": -7.1, "upper_mark_eV": -0.7}, "Ni 3d": {"electrons_per_atom": 8.8, "centre_eV": -2.0, "lower_mark_eV": -3.8, "upper_mark_eV": -1.0}, "Se 4p": {"electrons_per_atom": 4.5, "centre_eV": -3.84, "lower_mark_eV": -5.8, "upper_mark_eV": -0.8}}, "states_at_the_fermi_level_per_eV_per_atom": 0.42, "mean_states_per_eV_per_atom_in_ranges_from_the_fermi_level": {"−1.5 to 0 eV": 0.9, "−0.3 to 0 eV": 0.47, "0 to 0.3 eV": 0.4, "0 to 1.5 eV": 0.38}, "shares_at_the_fermi_level_percent": {"Se 4p": 37, "Ni 3d": 32, "Bi 6p": 24, "Bi 6s": 2, "the rest": 5}, "states_at_the_fermi_level_per_eV_per_atom_of_its_element": {"Bi 6s": 0.022, "Bi 6p": 0.31, "Ni 3d": 0.4, "Se 4p": 0.47}}, "ground_state": {"method": "r²SCAN+rVV10", "program": "our DFT code", "energy_above_hull_meV_per_atom": 37, "magnetic_order": "none"}, "notes_on_the_results": {"notes": ["Within 1.5 eV of the Fermi level the density of states, per eV and atom and averaged over about 0.1 eV, is highest (1.92) at the lower end of that range. Within 1.5 eV of the Fermi level it is lowest (0.25) at +0.75 eV.", "The remaining notes are on the crystal's structure and ground state.", "The crystal lies 37 meV per atom above another structure of this formula, one from the Materials Project in space group P2_13."]}, "run_times": {"this_property": ["Our DFT code, r²SCAN+rVV10 single point with density of states (3 atoms, 847 k-points, 5,200-point k-mesh for the density of states): 49 s on 4 vCPUs (Intel Xeon)."]}}